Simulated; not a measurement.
{"material": "amorphous Zr₃₉Hf₃₁La₃₀ oxide", "family": "amorphous high-κ oxides", "design": {"base": "Zr", "second": "La", "second_percent": 30, "third": "Hf", "third_percent": 31, "fourth": null, "fourth_percent": 0, "nitrogen": 0}, "nominal_atomic_percent": {"Hf": 10.88, "La": 10.53, "O": 64.91, "Zr": 13.68}, "method": "One cell of this glass, which learned potentials quenched from the melt and DFT then relaxed. One cell's values scatter about the glass's. Springs kept the hot anions from pairing. So fast a quench leaves more disorder than a real glass has, and the composition may really crystallise or unmix. VASP then calculated the cells in r²SCAN+rVV10 at one k-point, without spin. A cell counts as relaxed if no force is over 0.15 eV/Å. A learned potential proposes how the ions follow a strain or a field, and directions in which it slides are pinned. That can leave one cell's modulus a fifth too high. The moduli are Voigt's averages, an upper bound. Neighbours are counted within 1.32 times the cation's usual distance to its three nearest anions, and their means are over the cations. The mean bond length averages each kind of bond's median. The formation energy is from the elements' crystals and molecules, whose runs had their own cutoff and k-meshes, with no correction. The electrons' responses are plain r²SCAN's. The spectrum is of independent electrons on a finer mesh, with the empty bands raised by HSE06's shift. Tauc's line is fitted where α is 30,000 to 200,000 per cm, and no gap is given where it ends well below the cells' lowest transitions. The index is at 633 nm, from ε∞ in a finite field, with that spectrum's dispersion.", "check_against_measurements": {"summary": "Against measurements on dense films and bulk glasses of oxides and oxynitrides, this method's mean error, and its root-mean-square error in a change, were: density 1% low and 5% (45 cases); Young's modulus 18% low and 21% (29 cases); index 1% high and 3% (34 cases); dielectric constant κ 3% low and 37% (76 cases); Tauc gap 13% low and 23% (31 cases, and 1 with no value). Over amorphous materials of all sorts, they were 1% high and 2% for 50 bond lengths, and 1% high and 13% for 53 coordination numbers. No formation energy or thermal conductivity was compared.", "properties": {"density": {"bar": "met", "least_change_taken_as_resolved": "12%"}, "Young's modulus": {"bar": "missed, with an error in a change of 21% (23% among films), against a bar of 11% and 64% for predicting no change", "least_change_taken_as_resolved": "26%"}, "refractive index": {"bar": "missed, with an error in a change of 4.1% among films, against a bar of 3.5% and 19% for predicting no change", "least_change_taken_as_resolved": "7%"}, "dielectric constant κ": {"bar": "missed, with an error in a change of 37% (45% among films), against a bar of 15% and 90% for predicting no change", "least_change_taken_as_resolved": "57%"}, "Tauc gap": {"bar": "missed, with an error in a change of 23%, against a bar of 9% and 39% for predicting no change", "least_change_taken_as_resolved": "26%"}, "mean bond length": {"bar": "missed, with an error in a change of 2.7% among films, against a bar of 2% and 22% for predicting no change", "least_change_taken_as_resolved": "4%"}, "mean coordination number": {"bar": "missed, with an error in a change of 13% (15% among films), against a bar of 10% and 69% for predicting no change", "least_change_taken_as_resolved": "17%"}}}, "known_limit": "In the comparison with measurements, five of nine films with much La or Zr had a calculated κ of 1.6 to 1.8 times the measured one, though two of LaLuO₃ had a third too little. So a rise in κ that comes from adding either may not be real.", "atoms_in_the_cell": {"Hf": 11, "La": 10, "O": 63, "Zr": 13}, "density_g_per_cm3": 6.75, "youngs_modulus_gpa": 106.993, "mean_coordination": 6.324, "mean_bond_length_angstrom": 2.227, "formation_energy_ev_per_atom": -3.719, "bulk_modulus_gpa": 100.408, "shear_modulus_gpa": 40.454, "failures": [], "structure_from_the_learned_potential": {"cubic_cell_side_angstrom": 11.103, "positions_angstrom": {"Hf": [[6.785, 4.347, 5.992], [0.808, 4.478, 10.662], [1.361, 4.152, 2.927], [3.846, 2.581, 1.107], [8.92, 11.036, 9.674], [6.254, 8.453, 3.555], [4.034, 3.226, 4.974], [9.619, 6.733, 4.214], [8.856, 3.079, 10.193], [0.309, 9.124, 10.302], [9.999, 3.333, 4.889]], "La": [[3.646, 10.525, 5.694], [0.307, 1.154, 1.407], [6.748, 1.149, 3.638], [3.373, 10.052, 1.921], [9.26, 9.372, 2.066], [2.954, 7.123, 9.254], [7.345, 4.53, 2.715], [1.658, 5.98, 5.675], [4.288, 6.102, 1.998], [9.316, 5.86, 7.779]], "O": [[8.622, 6.517, 2.325], [8.923, 8.165, 7.478], [2.082, 6.077, 3.151], [10.876, 5.024, 4.079], [5.831, 8.244, 1.514], [5.261, 4.07, 0.75], [4.821, 4.436, 8.936], [11.041, 5.312, 1.398], [1.589, 4.326, 8.824], [3.223, 7.241, 6.88], [5.911, 6.462, 3.582], [9.175, 1.709, 8.685], [8.222, 8.209, 4.463], [8.425, 5.139, 4.918], [8.043, 1.411, 11.087], [7.373, 10.0, 10.634], [2.019, 11.022, 3.824], [4.269, 1.883, 10.265], [6.372, 1.519, 8.996], [10.311, 7.781, 0.269], [4.458, 1.304, 4.671], [2.079, 3.915, 4.886], [6.0, 8.625, 5.82], [7.527, 6.821, 10.465], [6.0, 3.53, 4.256], [10.875, 7.881, 3.155], [3.036, 7.871, 1.58], [3.104, 2.765, 6.879], [3.955, 0.435, 7.994], [4.52, 9.394, 3.836], [9.842, 10.081, 5.784], [4.769, 5.059, 5.936], [7.66, 4.182, 8.956], [0.497, 7.696, 8.697], [6.996, 6.018, 7.082], [7.239, 10.137, 2.878], [10.924, 4.298, 6.723], [7.877, 10.588, 7.996], [4.74, 10.169, 10.695], [1.056, 9.352, 1.135], [7.95, 4.375, 0.453], [10.736, 7.129, 5.931], [1.718, 6.295, 10.99], [1.326, 9.938, 6.211], [1.455, 1.438, 8.9], [5.317, 1.207, 1.553], [0.238, 2.538, 3.325], [8.407, 2.996, 6.28], [1.978, 3.531, 0.964], [0.039, 1.792, 5.904], [5.878, 2.639, 6.738], [2.221, 9.47, 9.734], [10.287, 11.051, 3.119], [2.562, 0.874, 0.703], [4.87, 6.558, 10.786], [3.539, 3.509, 2.928], [8.6, 2.737, 3.512], [7.212, 0.239, 5.688], [10.685, 2.786, 10.968], [10.033, 5.052, 9.921], [10.528, 10.134, 8.765], [5.274, 7.883, 8.639], [10.159, 10.595, 0.115]], "Zr": [[0.288, 0.077, 4.797], [1.094, 7.3, 1.684], [9.233, 6.114, 0.444], [4.601, 2.546, 8.302], [6.025, 8.349, 10.62], [7.953, 9.426, 6.259], [6.207, 5.044, 10.237], [2.898, 0.26, 9.652], [10.937, 8.894, 7.136], [7.558, 1.443, 7.294], [1.158, 2.821, 7.454], [6.069, 0.615, 10.829], [5.262, 7.042, 6.806]]}}, "structure_relaxed_by_dft": {"cubic_cell_side_angstrom": 11.091, "positions_angstrom": {"Hf": [[6.776, 4.332, 5.965], [0.813, 4.447, 10.653], [1.347, 4.145, 2.92], [3.849, 2.582, 1.118], [8.923, 11.035, 9.663], [6.249, 8.436, 3.566], [4.014, 3.228, 4.978], [9.602, 6.729, 4.209], [8.862, 3.088, 10.173], [0.318, 9.108, 10.277], [9.981, 3.348, 4.891]], "La": [[3.647, 10.515, 5.705], [0.337, 1.129, 1.42], [6.725, 1.143, 3.661], [3.389, 10.043, 1.928], [9.235, 9.363, 2.048], [2.956, 7.069, 9.237], [7.339, 4.512, 2.704], [1.655, 5.986, 5.655], [4.282, 6.092, 2.006], [9.307, 5.867, 7.77]], "O": [[8.616, 6.509, 2.318], [8.92, 8.168, 7.47], [2.077, 6.068, 3.145], [10.86, 5.031, 4.061], [5.851, 8.222, 1.53], [5.245, 4.076, 0.747], [4.792, 4.466, 8.915], [11.025, 5.282, 1.385], [1.596, 4.333, 8.81], [3.216, 7.244, 6.863], [5.901, 6.441, 3.619], [9.173, 1.721, 8.666], [8.213, 8.206, 4.451], [8.432, 5.123, 4.906], [8.039, 1.419, 11.068], [7.397, 9.985, 10.651], [2.0, 11.032, 3.775], [4.27, 1.908, 10.267], [6.355, 1.524, 8.999], [10.316, 7.761, 0.259], [4.446, 1.306, 4.676], [2.051, 3.907, 4.896], [5.998, 8.62, 5.821], [7.537, 6.818, 10.443], [5.973, 3.522, 4.234], [10.859, 7.871, 3.143], [3.036, 7.865, 1.589], [3.086, 2.736, 6.865], [3.975, 0.431, 7.995], [4.515, 9.384, 3.85], [9.829, 10.086, 5.77], [4.745, 5.035, 5.936], [7.638, 4.167, 8.927], [0.494, 7.682, 8.682], [6.999, 6.005, 7.047], [7.222, 10.131, 2.887], [10.883, 4.303, 6.714], [7.868, 10.583, 8.0], [4.753, 10.161, 10.682], [1.061, 9.345, 1.124], [7.93, 4.371, 0.436], [10.717, 7.125, 5.919], [1.738, 6.262, 10.993], [1.329, 9.941, 6.184], [1.481, 1.44, 8.893], [5.314, 1.211, 1.573], [0.227, 2.537, 3.335], [8.384, 2.986, 6.261], [1.972, 3.505, 0.968], [0.03, 1.8, 5.906], [5.856, 2.651, 6.738], [2.234, 9.448, 9.712], [10.26, 11.038, 3.108], [2.585, 0.869, 0.697], [4.869, 6.566, 10.786], [3.517, 3.519, 2.929], [8.578, 2.739, 3.514], [7.169, 0.234, 5.71], [10.685, 2.761, 10.956], [10.027, 5.021, 9.905], [10.513, 10.116, 8.746], [5.291, 7.846, 8.629], [10.17, 10.585, 0.109]], "Zr": [[0.283, 0.095, 4.779], [1.095, 7.298, 1.678], [9.225, 6.1, 0.436], [4.575, 2.554, 8.301], [6.027, 8.351, 10.611], [7.936, 9.427, 6.256], [6.196, 5.053, 10.213], [2.916, 0.247, 9.656], [10.931, 8.891, 7.116], [7.538, 1.453, 7.301], [1.138, 2.817, 7.444], [6.084, 0.625, 10.835], [5.257, 7.019, 6.789]]}}, "run_times": ["melt and quench on the learned potential PET-MAD-S 1.6 (with VASP's single points, to correct its pressure), 6 runs (97 to 102 atoms): 5,478 to 17,186 s each on 4 vCPUs (AMD EPYC, Intel Xeon).", "r²SCAN+rVV10 relaxation in VASP, 6 runs (97 to 102 atoms): 430 to 1,574 s each on 16 vCPUs (AMD EPYC, Intel Xeon).", "r²SCAN response to a field in VASP, 4 runs (97 to 102 atoms): 2,473 to 4,144 s each on 16 vCPUs (AMD EPYC).", "r²SCAN+rVV10 force constants in VASP, 4 runs (97 to 102 atoms): 891 to 1,484 s each on 16 vCPUs (AMD EPYC, Intel Xeon).", "r²SCAN+rVV10 elastic constants in VASP, 6 runs (97 to 102 atoms): 1,375 to 2,699 s each on 16 vCPUs (AMD EPYC, Intel Xeon).", "HSE06 levels in VASP, 4 runs (97 to 102 atoms): 294 to 452 s each on 16 vCPUs (AMD EPYC, Intel Xeon).", "r²SCAN optical spectrum in VASP, 4 runs (97 to 102 atoms): 981 to 1,439 s each on 16 vCPUs (AMD EPYC)."]}